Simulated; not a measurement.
{"formula": "ZrAs2O7", "space_group": "P2_1/c", "property": "refractive index and optical absorption", "method": {"name": "r²SCAN by independent particles, moved to HSE06's gap, without excitons, local fields, phonons or spin–orbit coupling", "program": "dft", "known_error": "In our tests on 54 crystals with direct gaps over 1.2 eV, it missed the refractive index measured below the gap by 3% on average, while Abbe numbers were about a quarter too high, and absorption near the edge was often only half the measured."}, "notes": ["The onsets share the error of HSE06's gap. In our tests on 19 crystals other than halides to which it gave over 6 eV, HSE06 missed the measured gap, mostly an edge of absorption, by 0.65 eV on average, and was usually too narrow.", "Coordinates of k are in the reciprocal axes of the conventional cell.", "The remaining notes are on the crystal's structure and ground state.", "The gap in r²SCAN is typically 20 to 30% too narrow, by our tests."], "structure": {"cell": {"a": 5.478, "b": 13.306, "c": 10.293, "beta": 121.62}, "sites": [["Zr", "4e", 0.1288, 0.1532, 0.3447], ["As", "4e", 0.2869, 0.6857, 0.5661], ["As", "4e", 0.393, 0.021, 0.6892], ["O", "4e", 0.0309, 0.6757, 0.3838], ["O", "4e", 0.1398, 0.5275, 0.2132], ["O", "4e", 0.1806, 0.7462, 0.163], ["O", "4e", 0.2767, 0.1206, 0.5742], ["O", "4e", 0.3316, 0.562, 0.632], ["O", "4e", 0.4, 0.2226, 0.9071], ["O", "4e", 0.4559, 0.0657, 0.3624]], "relaxed_in": "r²SCAN", "starting_structure": "a guess, made by putting other elements into another crystal's structure, and relaxing or resizing it with learned potentials"}, "values": {"refractive_index_at_long_wavelengths": 1.69, "electronic_permittivity": 2.87, "refractive_index_at_589_nm": 1.72, "refractive_index_at_589_nm_by_polarisation": {"along b": 1.71, "nearly perpendicular to the ab plane": 1.71, "at 4° from a": 1.73}, "birefringence_at_long_wavelengths": 0.022, "birefringence_at_589_nm": 0.023, "abbe_number": 45, "onset_of_direct_absorption_at_1_per_μm_eV": 6.45, "onset_above_band_gap_eV": 0.33, "onset_of_direct_absorption_at_10_per_μm_eV": 6.88, "direct_absorption_at_589_nm_per_μm": 0, "efficiency_of_an_ideal_solar_cell_0.5_μm_thick_by_direct_absorption_percent": 0.0}, "ground_state": {"method": "r²SCAN", "program": "dft", "energy_above_hull_meV_per_atom": 0, "magnetic_order": "none"}, "notes_on_the_results": {"notes": ["Every transition is moved up by 1.27 eV, which makes the least direct gap 6.15 eV, as in HSE06. The band gap in HSE06 is 6.12 eV, and without phonons nothing is absorbed between the two.", "The transition across r²SCAN's least direct gap, at a point near k = (0.49, 0, −0.52), is weak: its Kane energy 2|p|²/m is 0.03 eV, as a mean over polarisations. Several states lie at each end, and the Kane energy is summed over those at one end. The first transition at that point whose mean Kane energy is 1 eV or more lies 1.02 eV higher.", "Some polarisation reaches 1 per μm at 6.37 eV, and at 6.49 eV all of them do, a spread of 0.11 eV. The first polarisation lies at 5° from c and the last along b, 90° apart.", "Up to 13 eV, the mean ε₂, smoothed by 0.1 eV, has peaks of 4.8 at 7.6 eV, 2.8 at 10.7 eV and 2.7 at 12.2 eV."]}, "run_times": {"this_property": ["HSE06 single point with band energies (40 atoms, 12 k-points, bands at 8 k-points): 42 s on 32 vCPUs (AMD EPYC).", "r²SCAN single point with independent-particle optics (40 atoms, 36 k-points, 18-point k-mesh for the optics, 319 bands, k·p interpolation between the k-points): 1.7 min on 16 vCPUs (AMD EPYC).", "r²SCAN single point with independent-particle optics (40 atoms, 36 k-points, 1 k-point for the optics, 100 empty bands): 32 s on 16 vCPUs (AMD EPYC).", "Together these used 58 vCPU-minutes."]}}